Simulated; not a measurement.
{"formula": "Y6CrSi2S14", "space_group": "P1", "property": "band gap and magnetic moments under pressure", "method": {"name": "r²SCAN, from cells of slightly less and more volume with the shape and atoms relaxed, at 0 K", "program": "dft", "known_error": "In our tests of r²SCAN on nine mostly stiff crystals without moments, the gap's dE/d ln V was on average 1.0 eV from the measured one and its dE/dP 7 meV per GPa, though a soft crystal's error per GPa can be many times that, and those tests say nothing of a magnet's slopes."}, "notes": ["The remaining notes are on the crystal's structure and ground state.", "r²SCAN can choose the wrong magnetic order, or give one to a crystal that really has none."], "caution": "The crystal's structure or ground state is in some doubt; see the notes after the results.", "structure": {"cell": {"a": 5.683, "b": 9.769, "c": 9.865, "alpha": 60.6, "beta": 89.62, "gamma": 89.98}, "sites": [["Y", "1a", 0, 0, 0], ["Y", "1a", 0.0005, 0.8987, 0.5878], ["Y", "1a", 0.0033, 0.482, 0.0967], ["Y", "1a", 0.5025, 0.3586, 0.8635], ["Y", "1a", 0.5047, 0.2547, 0.4543], ["Y", "1a", 0.506, 0.7696, 0.3579], ["Cr", "1a", 0.286, 0.1279, 0.2236], ["Si", "1a", 0.4123, 0.7951, 0.8936], ["Si", "1a", 0.9196, 0.4588, 0.5586], ["S", "1a", 0.0348, 0.2906, 0.9669], ["S", "1a", 0.0514, 0.2166, 0.3781], ["S", "1a", 0.0524, 0.8857, 0.3181], ["S", "1a", 0.2645, 0.0223, 0.7516], ["S", "1a", 0.2638, 0.7126, 0.1195], ["S", "1a", 0.2651, 0.6489, 0.8116], ["S", "1a", 0.2884, 0.4617, 0.5567], ["S", "1a", 0.5184, 0.3713, 0.1373], ["S", "1a", 0.5206, 0.0403, 0.0701], ["S", "1a", 0.5367, 0.9632, 0.4857], ["S", "1a", 0.7699, 0.2315, 0.701], ["S", "1a", 0.7703, 0.6071, 0.6378], ["S", "1a", 0.7733, 0.5415, 0.3327], ["S", "1a", 0.7815, 0.7922, 0.8972]], "relaxed_in": "r²SCAN", "starting_structure": "a calculated one from the Materials Project"}, "values": {"gap_slope_with_pressure_meV_per_GPa": -26.9, "gap_slope_with_log_volume_eV": 1.91, "least_direct_gap_slope_with_log_volume_eV": 1.52, "log_moment_slope_with_log_volume": 0.08, "hydrostatic_bulk_modulus_GPa": 70.9}, "ground_state": {"method": "r²SCAN", "program": "dft", "energy_above_hull_meV_per_atom": 0, "band_gap_eV": 0.58, "magnetic_order": "antiferromagnetic"}, "notes_on_the_results": {"notes": ["With 2% less and more volume (steps of 0.02 in ln V), and the shape and atoms relaxed, in the same magnetic order, the pressure changes by +1.50 and −1.33 GPa, which is a bulk modulus of 70.9 GPa. Each 1% of volume changes a by 0.48%, b by 0.25% and c by 0.27%, and the angles too.", "The r²SCAN gap changes by −40 meV when squeezed and by +37 meV when stretched, so dE/d ln V is 1.91 eV and dE/dP is −26.9 meV per GPa.", "The least direct gap changes by −31 meV when squeezed and by +30 meV when stretched, so its dE/d ln V is 1.52 eV and its dE/dP is −21.5 meV per GPa.", "The integral of the spin density's size, which is 0.19 μB per atom, changes by −0.17% when squeezed and by +0.15% when stretched, so d ln m/d ln V is 0.08.", "The remaining notes are on the crystal's structure and ground state.", "The crystal's relaxation began in space group P3 with 23 atoms in the primitive cell, and didn't keep that symmetry.", "Without a U, the gap in r²SCAN of a compound with moments on an open d shell can be several times too narrow."]}, "run_times": {"this_property": ["r²SCAN relaxation in a fixed cell, 11 runs (46 atoms, 48 k-points, spin-polarised): from 4.6 min (4 steps) to 10 min (6 steps) on 16 vCPUs (AMD EPYC), summing to 79 min.", "r²SCAN single point with band energies, 3 runs (46 atoms, 48 k-points, spin-polarised): from 3.6 min to 4.6 min (both of those: bands at 71 k-points) on 16 vCPUs (AMD EPYC), summing to 13 min.", "Together these used 25 vCPU-hours."]}}